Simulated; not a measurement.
{"formula": "C12H13CdNO6S2", "space_group": "P2_1", "property": "electric field gradients and quadrupole couplings", "method": {"name": "r²SCAN+rVV10", "program": "dft", "known_error": "In our tests on 74 crystals, 83 quadrupole couplings of various elements lay typically 10% from the measured ones, and within 25% four times in five, though small ones can be far off."}, "notes": ["The gradients are for atoms at rest. Vzz is the tensor's principal value of largest size. A coupling is the size of eQVzz/h, for the isotope's tabulated quadrupole moment Q (Stone, IAEA, INDC(NDS)-0833, 2021). A site's number counts its element's sites in the structure's order.", "Our tests had no ²H, and no ¹⁴N in a molecule. Where water or a CH₃, NH₃ or NH₄ group turns, a measured coupling is an average, and can be far smaller.", "The remaining notes are on the crystal's structure and ground state.", "The gap in r²SCAN+rVV10 is typically 20 to 30% too narrow, by our tests."], "caution": "Some of these results are doubtful; see the notes after them.", "structure": {"cell": {"a": 8.479, "b": 5.992, "c": 14.307, "beta": 95.03}, "sites": [["N", "2a", 0.1631, 0.006, 0.1842], ["H", "2a", 0.0254, 0.047, 0.9101], ["H", "2a", 0.0277, 0.3222, 0.9548], ["H", "2a", 0.1039, 0.1814, 0.612], ["H", "2a", 0.1245, 0.2795, 0.4988], ["H", "2a", 0.1443, 0.6775, 0.232], ["H", "2a", 0.1653, 0.9035, 0.7774], ["H", "2a", 0.1998, 0.0136, 0.531], ["H", "2a", 0.2333, 0.5867, 0.6383], ["H", "2a", 0.2383, 0.084, 0.1431], ["H", "2a", 0.264, 0.6826, 0.3927], ["H", "2a", 0.3408, 0.0361, 0.7492], ["H", "2a", 0.4811, 0.0128, 0.5489], ["H", "2a", 0.4904, 0.7562, 0.6995], ["Cd", "2a", 0.408, 0.3987, 0.9508], ["C", "2a", 0.0154, 0.2224, 0.8908], ["C", "2a", 0.1425, 0.767, 0.1653], ["C", "2a", 0.1843, 0.183, 0.5563], ["C", "2a", 0.2598, 0.0175, 0.804], ["C", "2a", 0.2824, 0.6714, 0.1167], ["C", "2a", 0.3394, 0.2872, 0.5903], ["C", "2a", 0.3438, 0.499, 0.6319], ["C", "2a", 0.3524, 0.9144, 0.8891], ["C", "2a", 0.3731, 0.9792, 0.3427], ["C", "2a", 0.3738, 0.7704, 0.3853], ["C", "2a", 0.4823, 0.1758, 0.5819], ["C", "2a", 0.4863, 0.5945, 0.6659], ["O", "2a", 0.0682, 1.0012, 0.3432], ["O", "2a", 0.2114, 0.3319, 0.2862], ["O", "2a", 0.2499, 0.5219, 0.0558], ["O", "2a", 0.357, 0.0124, 0.9682], ["O", "2a", 0.423, 0.736, 0.8757], ["O", "2a", 0.4164, 0.748, 0.1424], ["S", "2a", 0.1787, 0.2912, 0.821], ["S", "2a", 0.1934, 0.0936, 0.2938]], "relaxed_in": "r²SCAN+rVV10", "starting_structure": "a measured one from the Crystallography Open Database"}, "values": {"sites": {"N": {"Vzz_1e21_V_per_m2": -10.4, "asymmetry": 0.22, "Vzz_axis": "at 72° to the line to its nearest atom, an H", "isotope": "14N", "quadrupole_coupling_size_MHz": 5.12, "highest_NQR_line_MHz": 4.13}, "H1": {"Vzz_1e21_V_per_m2": 2.8, "asymmetry": 0.03, "isotope": "2H", "quadrupole_coupling_size_MHz": 0.193, "highest_NQR_line_MHz": 0.146}, "H2": {"Vzz_1e21_V_per_m2": 2.72, "asymmetry": 0.04, "isotope": "2H", "quadrupole_coupling_size_MHz": 0.188, "highest_NQR_line_MHz": 0.142}, "H3": {"Vzz_1e21_V_per_m2": 2.76, "asymmetry": 0.04, "isotope": "2H", "quadrupole_coupling_size_MHz": 0.191, "highest_NQR_line_MHz": 0.145}, "H4": {"Vzz_1e21_V_per_m2": 2.79, "asymmetry": 0.03, "isotope": "2H", "quadrupole_coupling_size_MHz": 0.193, "highest_NQR_line_MHz": 0.146}, "H5": {"Vzz_1e21_V_per_m2": 2.56, "asymmetry": 0.06, "isotope": "2H", "quadrupole_coupling_size_MHz": 0.177, "highest_NQR_line_MHz": 0.136}, "H6": {"Vzz_1e21_V_per_m2": 2.69, "asymmetry": 0.04, "isotope": "2H", "quadrupole_coupling_size_MHz": 0.186, "highest_NQR_line_MHz": 0.141}, "H7": {"Vzz_1e21_V_per_m2": 2.82, "asymmetry": 0.04, "isotope": "2H", "quadrupole_coupling_size_MHz": 0.195, "highest_NQR_line_MHz": 0.148}, "H8": {"Vzz_1e21_V_per_m2": 2.82, "asymmetry": 0.07, "isotope": "2H", "quadrupole_coupling_size_MHz": 0.195, "highest_NQR_line_MHz": 0.15}, "H9": {"Vzz_1e21_V_per_m2": 3.49, "asymmetry": 0.19, "isotope": "2H", "quadrupole_coupling_size_MHz": 0.241, "highest_NQR_line_MHz": 0.192}, "H10": {"Vzz_1e21_V_per_m2": 2.86, "asymmetry": 0.06, "isotope": "2H", "quadrupole_coupling_size_MHz": 0.198, "highest_NQR_line_MHz": 0.151}, "H11": {"Vzz_1e21_V_per_m2": 2.69, "asymmetry": 0.06, "isotope": "2H", "quadrupole_coupling_size_MHz": 0.186, "highest_NQR_line_MHz": 0.142}, "H12": {"Vzz_1e21_V_per_m2": 2.83, "asymmetry": 0.07, "isotope": "2H", "quadrupole_coupling_size_MHz": 0.196, "highest_NQR_line_MHz": 0.15}, "H13": {"Vzz_1e21_V_per_m2": 2.9, "asymmetry": 0.07, "isotope": "2H", "quadrupole_coupling_size_MHz": 0.201, "highest_NQR_line_MHz": 0.154}, "Cd": {"Vzz_1e21_V_per_m2": 6.72, "asymmetry": 0.23}, "C1": {"Vzz_1e21_V_per_m2": 2.76, "asymmetry": 0.36}, "C2": {"Vzz_1e21_V_per_m2": 2.79, "asymmetry": 0.61}, "C3": {"Vzz_1e21_V_per_m2": 0.83, "asymmetry": 0.44}, "C4": {"Vzz_1e21_V_per_m2": 2.47, "asymmetry": 0.35}, "C5": {"Vzz_1e21_V_per_m2": 3.86, "asymmetry": 0.31}, "C6": {"Vzz_1e21_V_per_m2": 3.52, "asymmetry": 0.17}, "C7": {"Vzz_1e21_V_per_m2": 2.78, "asymmetry": 0.05}, "C8": {"Vzz_1e21_V_per_m2": 4.07, "asymmetry": 0.35}, "C9": {"Vzz_1e21_V_per_m2": -2.12, "asymmetry": 0.28}, "C10": {"Vzz_1e21_V_per_m2": 3.16, "asymmetry": 0.19}, "C11": {"Vzz_1e21_V_per_m2": 2.78, "asymmetry": 0.05}, "C12": {"Vzz_1e21_V_per_m2": 3.17, "asymmetry": 0.19}, "O1": {"Vzz_1e21_V_per_m2": 11.4, "asymmetry": 0.28, "isotope": "17O", "quadrupole_coupling_size_MHz": 7.07, "highest_NQR_line_MHz": 2.09}, "O2": {"Vzz_1e21_V_per_m2": 11.8, "asymmetry": 0.16, "isotope": "17O", "quadrupole_coupling_size_MHz": 7.31, "highest_NQR_line_MHz": 2.18}, "O3": {"Vzz_1e21_V_per_m2": -11.7, "asymmetry": 0.76, "isotope": "17O", "quadrupole_coupling_size_MHz": 7.22, "highest_NQR_line_MHz": 1.99}, "O4": {"Vzz_1e21_V_per_m2": -10.5, "asymmetry": 0.84, "isotope": "17O", "quadrupole_coupling_size_MHz": 6.48, "highest_NQR_line_MHz": 1.76}, "O5": {"Vzz_1e21_V_per_m2": -13.2, "asymmetry": 0.49, "isotope": "17O", "quadrupole_coupling_size_MHz": 8.14, "highest_NQR_line_MHz": 2.34}, "O6": {"Vzz_1e21_V_per_m2": -13.4, "asymmetry": 0.53, "isotope": "17O", "quadrupole_coupling_size_MHz": 8.28, "highest_NQR_line_MHz": 2.37}, "S1": {"Vzz_1e21_V_per_m2": -22.5, "asymmetry": 0.71, "isotope": "33S", "quadrupole_coupling_size_MHz": 37.8, "highest_NQR_line_MHz": 20.4}, "S2": {"Vzz_1e21_V_per_m2": 4.23, "asymmetry": 0.1, "isotope": "33S", "quadrupole_coupling_size_MHz": 7.09, "highest_NQR_line_MHz": 3.55}}}, "ground_state": {"method": "r²SCAN+rVV10", "program": "dft", "energy_above_hull_meV_per_atom": 220, "magnetic_order": "none"}, "notes_on_the_results": {"notes": ["By Löwdin's projections, N's p orbital along the axis of Vzz holds 1.75 electrons, and the two across it 1.23 each on average. These counts move charge from anions to cations, so they compare only between sites with like neighbours, and to about 0.03 electron. In our tests such counts followed large changes of a gradient, but not always those of about 10%.", "Where the asymmetry is near 1, Vzz's sign and axis say little.", "The remaining notes are on the crystal's structure and ground state.", "Its volume ends 5% smaller than in the measured structure from which it began. The calculation leaves out thermal and zero-point expansion."]}, "run_times": {"this_property": ["r²SCAN+rVV10 single point with electric field gradients (70 atoms, 60 k-points): 33 s on 16 vCPUs (AMD EPYC).", "r²SCAN+rVV10 single point (70 atoms, 60 k-points): 71 s on 16 vCPUs (AMD EPYC).", "Together these used 28 vCPU-minutes."]}}